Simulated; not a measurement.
{"formula": "Cu2CdSnSe4", "space_group": "I-42m", "property": "each d shell's own U and V, and the gap and moments with them", "method": {"name": "linear response for U and V, starting from the crystal as relaxed in r²SCAN", "program": "dft", "settings": {"element": "Cu"}, "run_in": "PBEsol+U+V", "as_run": ["Linear response in the DFT code, in PBEsol, gives this crystal no U. Cu has a full d shell, with every orbital at least 97% filled, and a full shell barely responds to a shift of its levels, so that a U from it would mean nothing."], "in_general": "U, the repulsion within a d shell, and V, that with the ligands' p shells, come from their occupations' response to shifted levels, self-consistently in PBEsol, on the ground state's structure and magnetic order. A U belongs to its functional and orbitals, here the 2+ ions'. Gaps missed measured ones by 0.7 eV on average. A 3d oxide's valence top can be falsely O p, as in LiCoO₂. The DFT code calculates the states, their responses and each U and V. Our own scripts take means, gaps and orbitals' shares from its outputs, and the middle of any V that it gives only as a range."}, "values": {"mean_U_by_linear_response_in_eV": null, "mean_V_to_the_ligands_by_linear_response_in_eV": null, "band_gap_by_PBEsol+U+V_in_eV": null, "largest_moment_of_an_atom_by_PBEsol+U+V_in_μB": null, "d_share_of_the_valence-band_top_by_PBEsol+U+V_in_%": null}, "structure": {"cell": {"a": 5.853, "c": 11.467}, "sites": [["Cu", "4d", 0, 0.5, 0.25], ["Cd", "2a", 0, 0, 0], ["Sn", "2b", 0, 0, 0.5], ["Se", "8i", 0.2441, 0.2441, 0.3595]], "relaxed_in": "r²SCAN", "starting_structure": "a measured one from the Crystallography Open Database"}, "notes_on_the_results": {"notes": ["Linear response in the DFT code, in PBEsol, gives this crystal no U. Cu has a full d shell, with every orbital at least 97% filled, and a full shell barely responds to a shift of its levels, so that a U from it would mean nothing."]}, "run_times": {"this_calculation": ["PBEsol+U+V ground state (8 atoms, 16 k-points): 2 s on 16 vCPUs (AMD EPYC)."]}}